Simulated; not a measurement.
{"formula": "PtAl2Br4Cl4", "space_group": "C2/m", "property": "refractive index and optical absorption", "method": {"name": "r²SCAN+rVV10 by independent particles, moved to HSE06's gap, without excitons, local fields, phonons or spin–orbit coupling", "program": "dft", "known_error": "In our tests on three crystals of molecules or rare-gas atoms the refractive index was 6 to 9% too high, partly because their relaxed cells are denser than the measured ones."}, "notes": ["If p, d or f levels of Pt form a band edge, spin–orbit coupling mixes them, which can brighten a weak or forbidden transition, though not one that parity forbids, and can shrink the spread between polarisations.", "If this gap lies between the filled and the empty d levels of Pt, excitations within that shell can absorb light far below it.", "The onsets rest on HSE06's gap, which is too narrow in such crystals, and leave out excitons, which lower a real edge and so take back much of that error, or reverse it. In our two tests, that gap lay 0.3 and 0.4 eV above the measured edge of absorption.", "Coordinates of k are in the reciprocal axes of the conventional cell.", "The remaining notes are on the crystal's structure and ground state.", "In a crystal of molecules, the gap in r²SCAN+rVV10 was typically 35 to 45% narrower than by G₀W₀ in our tests.", "With spin–orbit coupling a gap in r²SCAN+rVV10 is usually too narrow, so it needn't be nearer the real one than the gap without."], "caution": "Some of these results are doubtful; see the notes after them.", "structure": {"cell": {"a": 12.171, "b": 7.357, "c": 7.081, "beta": 94.17}, "sites": [["Pt", "2a", 0, 0, 0], ["Al", "4i", 0.214, 0, 0.3329], ["Br", "8j", 0.1201, 0.2328, 0.151], ["Cl", "4i", 0.1655, 0, 0.6125], ["Cl", "4i", 0.384, 0, 0.3086]], "relaxed_in": "r²SCAN+rVV10", "starting_structure": "a calculated one from the Open Quantum Materials Database"}, "values": {"refractive_index_at_long_wavelengths": 1.82, "electronic_permittivity": 3.33, "refractive_index_at_589_nm": 1.87, "refractive_index_at_589_nm_by_polarisation": {"at 34° from c": 1.72, "along b": 1.89, "at 38° from a": 1.98}, "birefringence_at_long_wavelengths": 0.222, "birefringence_at_589_nm": 0.253, "abbe_number": 28, "onset_of_direct_absorption_at_1_per_μm_eV": 3.54, "onset_above_band_gap_eV": 0.24, "onset_of_direct_absorption_at_10_per_μm_eV": 4.7, "direct_absorption_at_589_nm_per_μm": 0, "efficiency_of_an_ideal_solar_cell_0.5_μm_thick_by_direct_absorption_percent": 0.9}, "ground_state": {"method": "r²SCAN+rVV10", "program": "dft", "energy_above_hull_meV_per_atom": 61, "magnetic_order": "none"}, "notes_on_the_results": {"notes": ["Every transition is moved up by 1.15 eV, which makes the least direct gap 3.31 eV, as in HSE06. That is also its band gap, to within 0.02 eV.", "The transition across r²SCAN+rVV10's least direct gap, at the zone-boundary point k = (0.5, 0.5, 0), is forbidden or nearly so: its Kane energy 2|p|²/m is under 0.01 eV. The first transition at that point whose mean Kane energy is 1 eV or more lies 2.73 eV higher.", "Some polarisation reaches 1 per μm at 3.38 eV, but from 3.69 to 4.24 eV none does, and only at 5.54 eV do they all. The first polarisation lies at 40° from a and the last at 34° from c, 88° apart. In between, the strongest absorption falls back to 0.00 per μm, at 4.02 eV.", "Up to 10 eV, the mean ε₂, smoothed by 0.1 eV, has peaks of 2.1 at 5.3 eV, 2.5 at 7.5 eV and 3.3 at 8.3 eV.", "Spin–orbit coupling, which is left out, narrows the least direct gap by 0.14 eV, and may move the onsets by as much.", "A weaker band lies below the main absorption, and the onset at 1 per μm may be either's."]}, "run_times": {"this_property": ["HSE06 single point with band energies (11 atoms, 36 k-points, bands at 5 k-points): 16 s on 16 vCPUs (Intel Xeon).", "r²SCAN+rVV10 single point with independent-particle optics (11 atoms, 50 k-points, 102 bands, k·p interpolation between the k-points): 2.2 min on 4 vCPUs (Intel Xeon).", "r²SCAN+rVV10 single point with independent-particle optics (11 atoms, 50 k-points, 1 k-point for the optics, 26 empty bands): 64 s on 4 vCPUs (Intel Xeon).", "Together these used 17 vCPU-minutes."]}}